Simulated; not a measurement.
{"formula": "HfNbGaC", "space_group": "P-3m1", "property": "surface energy and work function", "of": {"face": "(1 0 -1 0)", "termination": "Ga (out of HfNbGa), with HfNb (out of HfNbGa) at 0.93 Å and 2 C at 1.85 Å beneath it as cut"}, "method": {"name": "r²SCAN on a slab", "program": "dft", "known_error": "In our r²SCAN tests, work functions were 0.2 eV too low on average and up to 0.7 (37 faces of 16 crystals), and five elements' mean surface energies within 21% of measurement; compounds' are untested."}, "notes": ["The surface stress is rough: in our test on one face of a metal, it went from 0.8 to 1.9 N/m with the mesh and the thickness.", "The cut isn't flat, but goes round some atoms.", "The cut breaks 13.6 Hf–Hf (3.14 to 3.21 Å), 13.6 Nb–Nb (3.01 to 3.21 Å), 9.1 Ga–Ga (3.21 Å), 4.5 Hf–C (2.25 Å), 4.5 Hf–Ga (2.91 Å), 4.5 Nb–C (2.20 Å) and 4.5 Nb–Ga (2.85 Å) bonds per nm², for the two new faces together.", "The slab is bare and stoichiometric. A learned potential (PET-OMat) chose its cut and starting positions, from which r²SCAN relaxed it. A reconstruction may have been missed, and no other thickness was tried.", "The values leave out spin–orbit coupling."], "values": {"surface_energy_J_per_m2": 1.99, "work_function_eV": 3.98, "tensile_surface_stress_averaged_over_directions_N_per_m": 1.6, "outer_atoms_move_out_from_slab_middle_A": {"Ga": -0.31}}, "structure": {"cell": {"a": 3.209, "c": 13.731}, "sites": [["Hf", "2d", "1/3", "2/3", 0.0924], ["Nb", "2d", "1/3", "2/3", 0.4136], ["Ga", "2d", "1/3", "2/3", 0.7442], ["C", "1a", 0, 0, 0], ["C", "1b", 0, 0, 0.5]], "relaxed_in": "r²SCAN", "starting_structure": "a calculated one, made by putting other elements into a structure from the Materials Project or the Crystallography Open Database and relaxing it with the learned potential PET-OMat", "slab": {"atoms": 32, "thickness_A": 11.1, "surface_cell": {"a": 3.21, "b": 13.73, "gamma": 90.0}}}, "ground_state": {"method": "r²SCAN", "program": "dft", "energy_above_hull_meV_per_atom": 35, "magnetic_order": "none"}, "run_times": {"this_property": ["The learned potential PET-OMat, first guess at the structure, which DFT may not use (8 atoms): 8 s on 4 vCPUs (AMD EPYC).", "The learned potential PET-OMat, screening and relaxations of candidate slabs, 3 runs (at most 112 atoms): from 48 s (1 face) to 5.8 min (14 faces) on 16 vCPUs, summing to 8.1 min.", "r²SCAN relaxation in a fixed cell (8 atoms, 144 k-points, cell with vacuum, 5 steps): 20 s on 4 vCPUs (Intel Xeon 6975P-C).", "r²SCAN relaxation in a fixed cell, 3 runs (cell with vacuum): from 40 s (32 atoms, 36 k-points, 7 steps) to 2.1 min (64 atoms, 18 k-points, 7 steps) on 16 vCPUs (AMD EPYC), summing to 3.8 min.", "r²SCAN single point, 4 runs (8 atoms): from 27 s (289 k-points, cell with vacuum) to 4.2 min (1,632 k-points) on 4 vCPUs (Intel Xeon), summing to 7.1 min.", "r²SCAN single point, 4 runs: from 47 s to 4.6 min (both of those: 32 atoms, 68 k-points, cell with vacuum) on 16 vCPUs, summing to 9.7 min.", "Together these used 6.3 vCPU-hours.", "These runs were for 4 cuts of its faces together."]}}